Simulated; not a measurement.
{"formula": "LaCuBr4", "space_group": "C2/c", "property": "Bader charges", "method": {"name": "r²SCAN+rVV10, with Bader's analysis of the density", "program": "our DFT code", "known_error": "In our tests on over 100 crystals, our DFT code's and VASP's mean charges of an element differed by 0.01 e in the median, and by about 0.3 e at most, in perchlorates, where our DFT code's match a calculation with all the electrons."}, "notes": ["A Bader charge is not an oxidation state: in a salt it's usually smaller, and in an alloy it also counts how the atoms share the space.", "Our own script averages the atoms' charges, and gives any maximum of the density on a bond between two like atoms of a non-metal or metalloid to those atoms.", "The remaining notes are on the crystal's structure and ground state.", "r²SCAN binds monovalent Cu in halides too weakly against divalent Cu and the metal, by 0.3 to 0.5 eV for each Cu atom in our tests against measurement. So it makes the real CuCl, CuBr and CuI unstable, and halides with less Cu too stable.", "r²SCAN+rVV10 puts Cu's and Ag's filled d levels too high, so such a compound's gap is typically 1 to 2 eV too narrow, and can close."], "structure": {"cell": {"a": 8.178, "b": 12.959, "c": 7.753, "beta": 121.59}, "sites": [["La", "4e", 0, 0.1271, 0.25], ["Cu", "4e", 0, 0.8605, 0.25], ["Br", "8f", 0.0976, 0.2716, 0.5885], ["Br", "8f", 0.2321, 0.0392, 0.0365]], "relaxed_in": "r²SCAN+rVV10", "starting_structure": "a calculated one from the Alexandria database"}, "values": {"mean_charges_e": {"La": 2.0, "Cu": 0.53, "Br": -0.63}, "mean_basin_volumes_Å3": {"La": 21.1, "Cu": 14.9, "Br": 34.4}}, "ground_state": {"method": "r²SCAN+rVV10", "program": "our DFT code", "energy_above_hull_meV_per_atom": 46, "magnetic_order": "none"}, "run_times": {"this_property": ["Our DFT code, r²SCAN+rVV10 single point with Bader charges (12 atoms, 108 k-points): 21 s on 16 vCPUs (Intel Xeon)."]}}